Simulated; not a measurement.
{"property": "hyperfine couplings of a paramagnetic defect, as ESR and ENDOR would see them", "host": "3C-SiC", "formula": "SiC", "defect": "P on a site of Si next to a vacancy of C", "symbol": "P_Si–v_C", "charge": 2, "spin_S": "1/2", "method": "Every coupling is calculated by DFT, and not measured, in the plane-wave PAW program VASP 6.6.1 (a patched build), with the tensors as in Szász, Hornos, Marsman and Gali (Phys. Rev. B 88, 075202). Each is under its method's name: the screened hybrid HSE06; DD-PBE0, an unscreened hybrid with a share of 1/ε∞ = 0.153 of exact exchange (with ε∞ from r²SCAN in our DFT code); the meta-GGA r²SCAN; or the GGA PBEsol. With less exact exchange a trapped carrier tends to spread further. The cell has 216 sites, on r²SCAN's lattice from our DFT code, with the Γ point alone, a cutoff of 400 eV and the PAW files C, P_GW and Si_GW. The starting structure and the spin came from an earlier search over sites, shapes and spins, in r²SCAN and HSE06 in our DFT code. HSE06 relaxed it at that spin, aiming at forces under 0.05 eV/Å. Each method was then made self-consistent at that one structure and spin, from HSE06's orbitals. The contact term includes VASP's perturbative term for the core's polarisation at C, which VASP finds with a GGA's potential in every method. It leaves out the frozen core's polarisation at P and Si. The calculation is scalar-relativistic, with no spin–orbit coupling, and so has no g shift and no orbital term. It has no vibrations either. Nuclear spins, moments and abundances are from EasySpin's table, after Stone (IAEA INDC(NDS)-0658 and 0650).", "lab_check": "For nuclei other than transition-metal guests' own, the method passed its check against 73 measured couplings of 45 centres: HSE06's median error in a coupling's size was 7%, with 65 within 30%. DD-PBE0's was 7%, r²SCAN's 10% and PBEsol's 19%. HSE06's median error in 16 measured quadrupole couplings' sizes was 8%, and 58 of 71 centres had the point group of their source's model. Signs weren't checked, and many of the measured values were read from abstracts or from others' tables. Another 8 measured centres have no finished calculation.", "known_error": "In tests in HSE06 on a few centres, the largest coupling of the atom with the most spin changed by up to 7% in a cell twice as large (5 centres, in SiC, AlN, Si₃N₄ and HfO₂), by up to 3% with a higher cutoff and finer grids (9 centres), and by under 1% when relaxed further (10). In the first two of those tests, weaker couplings changed by up to 11% and 6%. All of those were at the Γ point. For five more centres in smaller cells of InGaZnO₄, In₂O₃ and ZnO, three of them at a mean-value point, the higher cutoff and finer grids changed none by over 4%. In narrower gaps the spin reaches further, and the errors are larger: for Se⁺ in Si, in PBEsol, 512 sites on a mesh changed the nearest Si's coupling by about 20%, and a weaker one by over a factor of two. Each PAW file was tested on a few small radicals or free ions, against all-electron X2C in PySCF in the same functional, with the coupling's operator by our own code. Each isotope below has VASP's error in a for the worst test with s-like spin, and for the worst with pure p or d spin, whose a comes from polarisation alone, where there was such a test. Those errors are percentages of the all-electron HSE06 value, and a positive one lies on the side away from zero. With p or d spin, much of r²SCAN's and PBEsol's difference from HSE06 in a is this error in the core's treatment, so b and the atoms' spins compare the functionals more fairly. The field gradients weren't tested in that way. Quadrupole couplings of B, Zn, Ga, Ge and In may be somewhat off. Searching 61 defects again, with three times the random moves, found a lower state at 7 of their 183 stable charges (4%).", "definitions": "Couplings are for H = S·A·I, with the state's whole spin S, and include the sign of the isotope's magnetic moment. The isotropic part a is the contact term. The axial part b is half of the dipolar principal value of largest size, so an axial tensor has a + 2b along its axis and a − b across it. At g = 2, 28.0 MHz splits a line by 1 mT. Vzz is the electric field gradient's principal value of largest size, and η is |Vxx − Vyy|/|Vzz|. In the methods other than HSE06, b and Vzz are from the principal values whose axes lie nearest to HSE06's. An atom's spin is the net spin, in electrons, of all the space that is nearer to it than to any other atom, so a vacancy's is shared among its neighbours. The parts by angular momentum are those within its PAW sphere, which misses much of a diffuse orbital and can take in some of a neighbour's. Places are in Å from the defect's middle. They and the axes are in the Cartesian frame of the primitive cell below. A small v is a vacancy.", "notes": ["No mesh was run in this host to show the one k-point's error. In most centres in 4H-SiC a mesh moves some shell's coupling by over a tenth in PBEsol, so some here are probably as rough."], "structure_in_HSE06": {"in_words": "One P lies on a 4-fold site of Si, with 3 C at 1.82 Å. A 4-fold site of C is empty, 1.99 Å from the P.", "atoms_as_element_x_y_z_spin": ["P 0.57 -0.58 0.58 0.34", "C -0.52 -1.60 1.60 0.05", "C 1.60 -1.60 -0.53 0.05", "C 1.60 0.53 1.60 0.05", "Si 0.53 1.74 -1.74 0.08", "Si -1.73 -0.53 -1.74 0.08", "Si -1.73 1.74 0.53 0.08"]}, "spin_on_all_atoms_by_element": {"HSE06": {"C": 0.32, "P": 0.34, "Si": 0.34}, "DD-PBE0": {"C": 0.33, "P": 0.33, "Si": 0.34}, "r²SCAN": {"C": 0.33, "P": 0.33, "Si": 0.34}, "PBEsol": {"C": 0.36, "P": 0.3, "Si": 0.34}}, "isotopes": {"³¹P": {"I": "1/2", "γ/2π_MHz/T": 17.251, "natural_abundance_percent": 100.0, "tests_on_radicals": {"with s-like spin": {"all_electron_a_in_HSE06_MHz": 1159, "VASP's_error_percent": {"HSE06": 2, "r²SCAN": -4, "PBEsol": 3}}, "with pure p spin": {"all_electron_a_in_HSE06_MHz": 131, "VASP's_error_percent": {"HSE06": 14, "r²SCAN": -21, "PBEsol": 31}}, "VASP's_error_in_b_in_HSE06_percent": -1}}, "²⁹Si": {"I": "1/2", "γ/2π_MHz/T": -8.465, "natural_abundance_percent": 4.6832, "tests_on_radicals": {"with s-like spin": {"all_electron_a_in_HSE06_MHz": -416, "VASP's_error_percent": {"HSE06": 1, "r²SCAN": -5, "PBEsol": 2}}, "with pure p spin": {"all_electron_a_in_HSE06_MHz": -145, "VASP's_error_percent": {"HSE06": 3, "r²SCAN": -15, "PBEsol": 8}}, "VASP's_error_in_b_in_HSE06_percent": -1}}, "¹³C": {"I": "1/2", "γ/2π_MHz/T": 10.708, "natural_abundance_percent": 1.07, "tests_on_radicals": {"with s-like spin": {"all_electron_a_in_HSE06_MHz": 288, "VASP's_error_percent": {"HSE06": 1, "r²SCAN": 9, "PBEsol": 5}}, "with pure p spin": {"all_electron_a_in_HSE06_MHz": 83.2, "VASP's_error_percent": {"HSE06": 5, "r²SCAN": 40}}, "VASP's_error_in_b_in_HSE06_percent": 3}}}, "about_the_shells": "No symmetry was imposed on the runs. The approximate point group has those of the crystal's operations that keep the nearby atoms within 0.07 Å (0.2 Å in a flexible network, if its bonds match), and the main spins and their couplings within 15%, in HSE06 or on a mesh if one was run. Spins and tensors are averaged over it, since the supercell and its k-point often have less symmetry than the defect. Where they split like nuclei by more than that, the group found is too low. A shell is the nuclei of one element that lie about as far from the defect's middle and whose principal values match within about 5% of the largest, by symmetry or by chance. Its values are their mean, and its place, neighbours and axis are those of one of them. Only the defect's own atoms, those with the most spin and the most strongly coupled are given, and none that lies nearly as close to the defect's image in the next cell. The values are for one frozen structure, whose spin can be gathered on fewer atoms than ESR finds. A real centre that hops or tunnels between like distortions shows their average, and one on another of the host's sites may differ.", "approximate_point_group": "C3v", "shells": [{"nucleus": "³¹P", "count": 1, "role": "the defect's own and the one with the most spin in HSE06", "place_Å": "0.57 -0.58 0.58", "neighbours": "3 C at 1.82 Å", "spin_on_each_atom": {"HSE06": 0.339, "DD-PBE0": 0.328, "r²SCAN": 0.335, "PBEsol": 0.3}, "spin_in_its_sphere_in_HSE06": {"s": 0.05, "p": 0.202, "d": 0.002}, "isotropic_a_MHz": {"DD-PBE0": 980, "r²SCAN": 1076}, "axial_b_MHz": {"HSE06": 142, "DD-PBE0": 137, "r²SCAN": 139, "PBEsol": 121}, "principal_values_in_HSE06_MHz": [1313, 886, 886], "axis_of_b_in_HSE06": "0.58 -0.58 0.58"}, {"nucleus": "²⁹Si", "count": 3, "place_Å": "-1.73 1.74 0.53", "from_the_nearest_atom_with_the_most_spin_Å": 3.27, "neighbours": "3 C at 1.84 to 1.86 Å", "spin_on_each_atom": {"HSE06": 0.081, "DD-PBE0": 0.08, "r²SCAN": 0.081, "PBEsol": 0.075}, "spin_in_its_sphere_in_HSE06": {"s": 0.004, "p": 0.022, "d": 0.004}, "isotropic_a_MHz": {"DD-PBE0": -36.8, "r²SCAN": -48.0}, "axial_b_MHz": {"HSE06": -7.91, "DD-PBE0": -7.82, "r²SCAN": -8.08, "PBEsol": -7.32}, "principal_values_in_HSE06_MHz": [-53.1, -30.1, -28.7], "axis_of_b_in_HSE06": "-0.56 0.56 0.61"}, {"nucleus": "¹³C", "count": 3, "place_Å": "1.60 -1.60 -0.53", "from_the_nearest_atom_with_the_most_spin_Å": 1.82, "neighbours": "1 P at 1.82 Å and 3 Si at 1.91 Å", "spin_on_each_atom": {"HSE06": 0.051, "DD-PBE0": 0.051, "r²SCAN": 0.05, "PBEsol": 0.052}, "spin_in_its_sphere_in_HSE06": {"s": 0.003, "p": 0.026}, "isotropic_a_MHz": {"DD-PBE0": 15.4, "r²SCAN": 20.1}, "core's_part_of_a_in_HSE06_MHz": -5.34, "axial_b_MHz": {"HSE06": 5.56, "DD-PBE0": 5.58, "r²SCAN": 5.71, "PBEsol": 5.49}, "principal_values_in_HSE06_MHz": [27.0, 10.4, 10.2], "axis_of_b_in_HSE06": "-0.69 0.69 -0.22"}, {"nucleus": "²⁹Si", "count": 3, "place_Å": "0.55 -2.72 2.72", "from_the_nearest_atom_with_the_most_spin_Å": 3.03, "neighbours": "4 C at 1.87 to 1.91 Å", "spin_on_each_atom": {"HSE06": 0.017, "DD-PBE0": 0.017, "r²SCAN": 0.017, "PBEsol": 0.018}, "spin_in_its_sphere_in_HSE06": {"s": 0.002, "p": 0.008, "d": 0.003}, "isotropic_a_MHz": {"r²SCAN": -21.0}, "axial_b_MHz": {"HSE06": -3.23, "DD-PBE0": -3.23, "r²SCAN": -3.23, "PBEsol": -3.15}, "principal_values_in_HSE06_MHz": [-25.5, -16.0, -15.6], "axis_of_b_in_HSE06": "0.63 -0.55 0.55"}, {"nucleus": "¹³C", "count": 3, "place_Å": "-2.76 2.77 -0.60", "from_the_nearest_atom_with_the_most_spin_Å": 4.87, "neighbours": "4 Si at 1.84 to 1.91 Å", "spin_on_each_atom": {"HSE06": 0.032, "DD-PBE0": 0.031, "r²SCAN": 0.032, "PBEsol": 0.031}, "spin_in_its_sphere_in_HSE06": {"s": 0.002, "p": 0.017}, "isotropic_a_MHz": {"DD-PBE0": 8.73, "r²SCAN": 12.5}, "core's_part_of_a_in_HSE06_MHz": -3.4, "axial_b_MHz": {"HSE06": 3.41, "DD-PBE0": 3.4, "r²SCAN": 3.5, "PBEsol": 3.27}, "principal_values_in_HSE06_MHz": [16.4, 6.19, 6.18], "axis_of_b_in_HSE06": "-0.68 0.68 -0.28"}, {"nucleus": "¹³C", "count": 3, "place_Å": "3.78 0.57 3.78", "from_the_nearest_atom_with_the_most_spin_Å": 4.68, "neighbours": "4 Si at 1.88 to 1.89 Å", "spin_on_each_atom": {"HSE06": 0.012, "DD-PBE0": 0.013, "r²SCAN": 0.013, "PBEsol": 0.014}, "spin_in_its_sphere_in_HSE06": {"s": 0.001, "p": 0.007}, "isotropic_a_MHz": {"DD-PBE0": 4.87, "r²SCAN": 6.26}, "core's_part_of_a_in_HSE06_MHz": -1.41, "axial_b_MHz": {"HSE06": 1.4, "DD-PBE0": 1.44, "r²SCAN": 1.51, "PBEsol": 1.53}, "principal_values_in_HSE06_MHz": [7.86, 3.69, 3.65], "axis_of_b_in_HSE06": "0.69 0.22 0.69"}, {"nucleus": "²⁹Si", "count": 3, "place_Å": "0.51 3.86 0.51", "from_the_nearest_atom_with_the_most_spin_Å": 4.43, "neighbours": "4 C at 1.88 to 1.89 Å", "spin_on_each_atom": {"HSE06": 0.002, "DD-PBE0": 0.002, "r²SCAN": 0.002, "PBEsol": 0.003}, "spin_in_its_sphere_in_HSE06": {"s": 0.001, "p": 0.001}, "isotropic_a_MHz": {"DD-PBE0": -5.57, "r²SCAN": -5.84}, "axial_b_MHz": {"HSE06": -0.45, "DD-PBE0": -0.45, "r²SCAN": -0.46, "PBEsol": -0.46}, "principal_values_in_HSE06_MHz": [-6.41, -5.17, -4.98], "axis_of_b_in_HSE06": "-0.08 0.99 -0.08"}, {"nucleus": "²⁹Si", "count": 3, "place_Å": "-3.86 3.86 0.52", "from_the_nearest_atom_with_the_most_spin_Å": 6.27, "neighbours": "4 C at 1.88 to 1.91 Å", "spin_on_each_atom": {"HSE06": 0.005, "DD-PBE0": 0.005, "r²SCAN": 0.005, "PBEsol": 0.005}, "spin_in_its_sphere_in_HSE06": {"p": 0.002, "d": 0.001}, "isotropic_a_MHz": {"DD-PBE0": -3.4, "r²SCAN": -4.19}, "axial_b_MHz": {"HSE06": -0.78, "DD-PBE0": -0.76, "r²SCAN": -0.8, "PBEsol": -0.67}, "principal_values_in_HSE06_MHz": [-5.03, -2.81, -2.56], "axis_of_b_in_HSE06": "-0.51 0.51 0.69"}], "agreement_between_methods": {"about": "Each is against HSE06. The overlap is 1 − Σ|s − s′|/Σ(|s| + |s′|) over all atoms, and is 1 where their spins are the same. The counts and the mean are over the shells above that have a principal value of 5 MHz or more in HSE06, and the mean is of the changes' sizes, in the principal value whose axis lies nearest to that of HSE06's largest.", "DD-PBE0": {"overlap_of_the_atoms'_spins": 0.98, "shells_with_the_same_sign_of_a": "8 of 8", "same_strongest_shell": true, "mean_change_in_the_largest_principal_value_percent": 2}, "r²SCAN": {"overlap_of_the_atoms'_spins": 0.99, "shells_with_the_same_sign_of_a": "8 of 8", "same_strongest_shell": true, "mean_change_in_the_largest_principal_value_percent": 13}, "PBEsol": {"overlap_of_the_atoms'_spins": 0.94, "shells_with_the_same_sign_of_a": "8 of 8", "same_strongest_shell": true, "mean_change_in_the_largest_principal_value_percent": 8}}, "host_crystal": {"space_group": "F-43m", "primitive_cell_Å": ["2.1783 -2.1783 0.0000", "-2.1783 0.0000 -2.1783", "2.1783 2.1783 0.0000"], "supercell_matrix": [[-3, 0, 3], [-3, 0, -3], [-3, -6, -3]], "nearest_image_Å": 13.1}, "run_times": ["a rough start in PBEsol or PBEsol+U, an HSE06 relaxation, and the couplings in HSE06 and then in the three other methods, in VASP (215 atoms): 3,696 s on 16 vCPUs (AMD EPYC)."]}